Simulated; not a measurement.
{"formula": "C12H32O22Yb2", "space_group": "P-1", "property": "relaxed structure and formation energy", "method": {"name": "r²SCAN+rVV10", "program": "dft", "known_error": "On molecular and organic crystals with hydrogen in our tests, none with a Hubbard U, it put 14 formation energies 0.1 eV per atom below their measured enthalpies, and made volumes 5% too small, on average. Its competing phases and elements may have used any of our builds. Put on one zero, their energies agreed within 0.13 meV per atom in nine of ten, but about one magnetic run in fifty ended in another state."}, "notes": ["The values with spin–orbit coupling rest on a further run, with no atom moved and the spins started along c. All the others leave it out.", "The hull is built from a list of measured and predicted phases of these elements, in the same method. Most of those were relaxed by a learned potential and then loosely by DFT, which in a few left the potential's cell as it was.", "The formula unit of a net moment is YbH₁₆C₆O₁₁.", "The formation energy leaves out zero-point energy, which matters with so much hydrogen.", "An organic compound can lie far above the hull and still keep, since its bonds change only over high barriers.", "The groups are judged by their atoms' distances, and leave out bonds to metals.", "A label such as H1 counts that element's sites, in the structure's order.", "The formation energy is relative to fcc Yb, H₂ molecules, graphite and O₂ molecules.", "Our list of phases has no other structure of this formula, so none was compared.", "r²SCAN binds trivalent Yb too weakly, by about 0.6 eV for each Yb atom beyond its usual error, and divalent YbCl₂ by 0.4, in our tests against measurement. It also puts Yb's filled 4f levels too high, which narrows the gap of a compound of divalent Yb or closes it.", "Beside the open 4f shell of trivalent Ce, Eu or Yb, the gap in r²SCAN+rVV10 usually opens at the 4f levels, and was 4 to 8 times too narrow in our tests on five oxides.", "With spin–orbit coupling a gap in r²SCAN+rVV10 is usually too narrow, so it needn't be nearer the real one than the gap without.", "r²SCAN+rVV10 can choose the wrong magnetic order, or give one to a crystal that really has none."], "caution": "Some of these results are doubtful; see the notes after them.", "values": {"formation_energy_eV_per_atom": -1.068, "energy_above_hull_meV_per_atom": 57, "cohesive_energy_eV_per_atom": 4.52, "band_gap_eV": 0.99, "gap_is_direct": true, "least_direct_gap_eV": 0.99, "density_g_per_cm3": 2.53, "volume_Å3_per_atom": 8.44, "magnetic_order": "ferromagnetic", "kind_of_order_is_decided_in_this_method": false, "net_moment_μB_per_formula_unit": 1.0, "formation_energy_with_spin_orbit_eV_per_atom": -1.072, "band_gap_with_spin_orbit_eV": 0.79, "covalent_groups_of_non_metals_per_formula_unit": {"H2O": 10, "C4H4O4": 3}, "dimensions_of_bonding": 2, "is_polar": false, "nearest_neighbours_Å": {"H–O": 0.97, "H–C": 1.09, "C–O": 1.25, "Yb–O": 2.26}, "neighbours": {"Yb": "9 O at 2.26 to 2.47 Å", "H1, H2, H4, H8 and H9": "1 O at 0.98 to 0.99 Å, facing 1 O at 1.64 to 1.72 Å (O–H···O 166 to 175°)", "H3, H6, H7, H10, H14 and H16": "1 C at 1.09 to 1.10 Å", "H5, H11, H12, H13 and H15": "1 O at 0.97 to 0.98 Å, facing 1 O at 1.79 to 1.97 Å (O–H···O 146 to 167°)", "C1, C3 and C6": "2 O at 1.25 to 1.28 Å (118 to 119° apart) and 1 C at 1.50 Å", "C2, C4 and C5": "2 H at 1.09 to 1.10 Å (105 to 106° apart) and 2 C at 1.50 to 1.52 Å (C–C–C 111 to 115°)", "O1, O4, O9, O10 and O11": "1 C at 1.25 to 1.28 Å and 1 Yb at 2.36 to 2.42 Å", "O2": "1 C at 1.28 Å and 2 Yb at 2.32 and 2.47 Å", "O3 and O7": "2 H at 0.97 to 0.99 Å (106 to 107° apart) and 1 Yb at 2.26 to 2.33 Å", "O5, O6 and O8": "2 H at 0.97 to 0.99 Å (105 to 110° apart)"}, "shortest_distances_of_other_pairs_Å": {"Yb–C": 2.75, "Yb–Yb": 3.98}, "lowest_mixture_of_other_formulas": [{"formula": "H2O", "space_group": "R-3", "share_of_atoms": 0.662, "formation_energy_eV_per_atom": -1.067, "structure_is_from": "the Materials Project"}, {"formula": "Yb(CO3)(OH)", "space_group": "P2_12_12_1", "share_of_atoms": 0.154, "formation_energy_eV_per_atom": -2.209, "structure_is_by_analogy": true}, {"formula": "C", "share_of_atoms": 0.154}, {"formula": "YbO(OH)", "space_group": "P2_1/m", "share_of_atoms": 0.029, "formation_energy_eV_per_atom": -2.657, "structure_is_from": "the Materials Project"}], "energy_above_that_mixture_meV_per_atom": 57}, "measured": ["Measured at 100 K: a = 6.457 Å, b = 9.741 Å, c = 10.384 Å, α = 79.96°, β = 89.57° and γ = 71.13° (Rahahlia et al., Acta Crystallographica E, 2006; COD 2210702). The relaxed volume is 5.5% smaller. In the measured cell, the relaxed fractional coordinates put every atom but H within 0.20 Å of its measured place, and every H within 0.33 Å. A measured place of H is often rough, above all where it was found with X-rays, which hardly see H and put it too near the atom that it is bonded to.", "Measured: volume 8.94 Å³/atom (100 K, diffraction)."], "structure": {"cell": {"a": 6.382, "b": 9.516, "c": 10.291, "alpha": 78.79, "beta": 89.67, "gamma": 69.85}, "sites": [["Yb", "2i", 0.1183, 0.375, 0.1801], ["H", "2i", 0.0254, 0.8354, 0.6269], ["H", "2i", 0.1034, 0.298, 0.6428], ["H", "2i", 0.0942, 0.8519, 0.1547], ["H", "2i", 0.1275, 0.2181, 0.4602], ["H", "2i", 0.2025, 0.0112, 0.6263], ["H", "2i", 0.2343, 0.9818, 0.9573], ["H", "2i", 0.2803, 0.5144, 0.5693], ["H", "2i", 0.3564, 0.1832, 0.6358], ["H", "2i", 0.344, 0.4558, 0.8929], ["H", "2i", 0.3219, 0.6835, 0.1646], ["H", "2i", 0.3548, 0.5737, 0.7652], ["H", "2i", 0.3044, 0.914, 0.4281], ["H", "2i", 0.3622, 0.8404, 0.6479], ["H", "2i", 0.3199, 0.6587, 0.4495], ["H", "2i", 0.3396, 0.9876, 0.2853], ["H", "2i", 0.4419, 0.9051, 0.0877], ["C", "2i", 0.0859, 0.7314, 0.0024], ["C", "2i", 0.2127, 0.7829, 0.0944], ["C", "2i", 0.2925, 0.4749, 0.3763], ["C", "2i", 0.3439, 0.8745, 0.0182], ["C", "2i", 0.3746, 0.5344, 0.4828], ["C", "2i", 0.4954, 0.2119, 0.0702], ["O", "2i", 0.0375, 0.8004, 0.8841], ["O", "2i", 0.025, 0.6162, 0.0448], ["O", "2i", 0.0823, 0.2189, 0.3678], ["O", "2i", 0.087, 0.5297, 0.3376], ["O", "2i", 0.1954, 0.2022, 0.6177], ["O", "2i", 0.2273, 0.9141, 0.5986], ["O", "2i", 0.2656, 0.5139, 0.8057], ["O", "2i", 0.3628, 0.8896, 0.3439], ["O", "2i", 0.4239, 0.3579, 0.0447], ["O", "2i", 0.4221, 0.3709, 0.3219], ["O", "2i", 0.4219, 0.1429, 0.1665]], "relaxed_in": "r²SCAN+rVV10", "before_relaxation": {"source": "a measured one from the Crystallography Open Database", "space_group": "P-1", "cell": {"a": 6.457, "b": 9.741, "c": 10.384, "alpha": 79.96, "beta": 89.57, "gamma": 71.13}, "sites": [["Yb", "2i", 0.1253, 0.374, 0.1779], ["H", "2i", 0.0129, 0.8193, 0.6383], ["H", "2i", 0.1047, 0.3, 0.6394], ["H", "2i", 0.1114, 0.8441, 0.1515], ["H", "2i", 0.1158, 0.2253, 0.4349], ["H", "2i", 0.1992, 0.0149, 0.6285], ["H", "2i", 0.2271, 0.9615, 0.9577], ["H", "2i", 0.2924, 0.5264, 0.5571], ["H", "2i", 0.3111, 0.1982, 0.6288], ["H", "2i", 0.3112, 0.4646, 0.8692], ["H", "2i", 0.3209, 0.6998, 0.1541], ["H", "2i", 0.326, 0.5623, 0.7698], ["H", "2i", 0.3343, 0.9024, 0.4175], ["H", "2i", 0.3479, 0.8647, 0.6664], ["H", "2i", 0.3519, 0.6432, 0.4481], ["H", "2i", 0.3553, 0.9706, 0.3035], ["H", "2i", 0.4093, 0.9172, 0.0748], ["C", "2i", 0.0876, 0.7252, 0.0101], ["C", "2i", 0.2138, 0.7836, 0.0958], ["C", "2i", 0.2978, 0.4756, 0.3734], ["C", "2i", 0.3349, 0.8771, 0.015], ["C", "2i", 0.3794, 0.5365, 0.4793], ["C", "2i", 0.4972, 0.2091, 0.0688], ["O", "2i", 0.0193, 0.7948, 0.8968], ["O", "2i", 0.0477, 0.6052, 0.0518], ["O", "2i", 0.0808, 0.22, 0.3606], ["O", "2i", 0.0939, 0.5201, 0.3424], ["O", "2i", 0.1784, 0.2147, 0.6113], ["O", "2i", 0.2253, 0.919, 0.6092], ["O", "2i", 0.2492, 0.5203, 0.8045], ["O", "2i", 0.3772, 0.8914, 0.3504], ["O", "2i", 0.4111, 0.3484, 0.0331], ["O", "2i", 0.4264, 0.3812, 0.3136], ["O", "2i", 0.4353, 0.1453, 0.1709]]}}, "notes_on_the_results": {"notes": ["DFT reaches this structure both by itself and after a learned potential has taken the relaxation's first steps. No distortion of lower symmetry was looked for, except any that an order of spins or orbitals brings, so the crystal may be unstable against one.", "The lowest orders that were compared lie within 1 meV per magnetic atom of each other, so in this method the crystal would order only below about 10 K, if at all, unless other pairs of spins couple more strongly.", "Its volume ends 6% smaller than in the measured structure from which it began. The calculation leaves out thermal and zero-point expansion.", "Through its 9 O, Yb shares an edge with 1 Yb. That count leaves out C.", "The strongest bonds, judged by their lengths, form layers and separate H₂O groups, and the shortest contact between those is H–O at 1.64 Å. Between atoms other than H it is O–O at 2.63 Å.", "The relaxed crystal is itself among the listed phases, and the Materials Project or the COD lists a sample in its space group.", "The magnetic order is undecided, since the lowest states are too close to rank with confidence.", "The band gap is direct, at the zone-boundary point k = (0.5, 0, −0.5). Both edges of the gap belong to the minority spin. The valence bands are as high at the zone-boundary point k = (0, 0.5, 0), to within 0.01 eV. Here k is in the reciprocal axes of the conventional cell."]}, "run_times": {"relaxation_and_ground_state": ["The learned potential PET-MAD, first guess at the structure, which DFT may not use (68 atoms): 38 s on 4 vCPUs (Intel Xeon).", "r²SCAN+rVV10 single point, 26 runs: from 12 s (68 atoms, 24 k-points, light settings) to 80 s (68 atoms, 96 k-points, spin-polarised) on 16 vCPUs (AMD EPYC), summing to 14 min.", "r²SCAN+rVV10 relaxation, 4 runs (68 atoms, spin-polarised): from 57 s (16 k-points, 12 steps) to 2.5 min (36 k-points, 13 steps) on 16 vCPUs (AMD EPYC), summing to 6.9 min.", "r²SCAN+rVV10 single point with band energies, 3 runs (68 atoms, spin-polarised): from 36 s (24 k-points, bands at 18 k-points) to 2.3 min (72 k-points, bands at 156 k-points) on 16 vCPUs (AMD EPYC), summing to 4.4 min.", "r²SCAN+rVV10+SOC single point with band energies, 2 runs (68 atoms, 24 k-points): 1.7 min (with a search for the band edges over many further k-points) and 1.9 min (bands at 18 k-points) on 16 vCPUs (AMD EPYC).", "Together these used 7.6 vCPU-hours."]}}